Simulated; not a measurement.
{"material": "Be₅Au on SiGe(001)", "family": "metallic compounds on silicon and germanium", "design": {"semiconductor": "SiGe", "face": "(001)", "contact": "Be5Au"}, "name": "Be₅Au on SiGe(001)", "semiconductor": "SiGe", "semiconductor_face": "(001)", "contact": "Be5Au", "contact_structure": "relaxed from COD 1510596", "contact_space_group": "F-43m", "spin": "none, so any magnetic order is left out", "terminating_element": null, "segregated_element": null, "method": "Periodic cells of alternating semiconductor and contact, each with two interfaces and its own orientation of the contact, which takes the strain. The learned potential PET-MAD chose each cell's endings and arrangement. Our DFT code then relaxed all but the semiconductor's middle in r²SCAN (PAW, 480 eV). A barrier joins r²SCAN's Fermi level to the bulk's HSE06 band edges through the electrostatic potential in that middle, with spin–orbit coupling in the valence edge. It and the interface energy are means of the cell's two interfaces. The interface energy is against the bulk semiconductor and the strained contact, whose strain energy is the learned potential's, at the chemical potentials given, which are in the middle of any range that is left free, and against the pure element for any added atoms. That with no reservoir has each cell at the potentials that favour it least, of those that the two crystals allow. A relaxation has settled once its forces are under 0.12 eV/Å and the next step promises under 0.03 eV, or once they are under 0.35 eV/Å and two steps have gained under 0.03 eV.", "check_against_measurements": {"summary": "This method failed its comparison with measurements on such contacts. Against published barriers of 12 compound contacts on Si and Ge, half of them sputtered nitrides and most with one reading, it was 0.30 eV off (root mean square). The difference between two contacts was 0.36 eV off, which is worse than the 0.26 eV of predicting none, and had the right sign in only 7 of 18 pairs that differ by 0.2 eV or more. Three of the nitrides, including the worst miss, had an amorphous layer at the interface, which the calculation lacks, but it fails without them too. SiGe and interface energies are unchecked. So these values are this method's, and aren't known to be a real contact's.", "properties": {}}, "notes": ["every interface is clean and at 0 K; the search lets the outer 3 to 4 Å of each crystal mix, which for a reactive metal can take up most or all of the contact, as that may be only 11 Å thick", "the search is short and can miss the lowest arrangement, and the barriers have no image lowering or band bending", "the k-mesh is shifted to leave out the zone's centre, so states at a band's very edge aren't sampled; a negative barrier means that the Fermi level lies in the band, and its size is rough", "VASP supplied the band edges' small steps from the k-mesh to the true extrema, and the spin–orbit shift", "SiGe is an ordered crystal, which stands for the alloy with equal parts"], "electron_barrier_eV": 0.76, "hole_barrier_eV": 0.28, "hse06_band_gap_eV": 1.03, "interface_energy_J_per_m2": 1.19, "interface_energy_with_no_reservoir_J_per_m2": 1.39, "values_are": "means over the cells", "cells_without_a_result": 0, "barrier_standard_error_eV": 0.1, "barrier_standard_error_is": "from the 0.14 eV by which such a contact's cells usually scatter", "chemical_potentials_against_the_elements_eV": {"Si": 0.01, "Ge": 0.01, "Be": -0.05, "Au": -0.3}, "cells": [{"contact_face": "(100)", "contact_strains_percent": [1.7, 1.7], "area_angstrom2": 76.9, "formula": "Au22Be81Ge45Si50", "electron_barrier_eV": 0.73, "hole_barrier_eV": 0.31, "interface_energy_J_per_m2": 1.17, "rough_electron_barriers_at_the_semiconductors_upper_and_lower_faces_from_the_field_in_its_middle_eV": [0.81, 0.65], "k_mesh": [4, 4, 1], "largest_force_eV_per_angstrom": 0.085, "relaxation_settled": true, "thickest_mixed_layer_angstrom": 0.0, "contact_atoms": 103, "contact_atoms_over_3.6_angstrom_from_the_semiconductors": 73, "structure_from_the_learned_potential": {"lattice_angstrom": [[3.921, 7.841, 0.0], [-7.841, 3.921, 0.0], [1.5, 1.071, 40.343]], "species": ["Au", "Au", "Au", "Au", "Be", "Be", "Be", "Be", "Be", "Be", "Be", "Be", "Be", "Be", "Be", "Be", "Be", "Be", "Be", "Be", "Be", "Be", "Be", "Be", "Au", "Au", "Au", "Au", "Be", "Au", "Si", "Si", "Si", "Si", "Si", "Ge", "Ge", "Ge", "Ge", "Ge", "Si", "Si", "Si", "Si", "Si", "Ge", "Ge", "Ge", "Ge", "Ge", "Si", "Si", "Si", "Si", "Si", "Ge", "Ge", "Ge", "Ge", "Ge", "Si", "Si", "Si", "Si", "Si", "Ge", "Ge", "Ge", "Ge", "Ge", "Si", "Si", "Si", "Si", "Si", "Ge", "Ge", "Ge", "Ge", "Ge", "Si", "Si", "Si", "Si", "Si", "Ge", "Ge", "Ge", "Ge", "Ge", "Si", "Si", "Si", "Si", "Si", "Ge", "Ge", "Ge", "Ge", "Ge", "Si", "Si", "Si", "Si", "Si", "Ge", "Ge", "Ge", "Ge", "Ge", "Si", "Si", "Si", "Si", "Si", "Ge", "Ge", "Ge", "Ge", "Ge", "Si", "Si", "Si", "Si", "Si", "Au", "Au", "Au", "Au", "Au", "Be", "Be", "Be", "Be", "Be", "Be", "Be", "Be", "Be", "Be", "Be", "Be", "Be", "Be", "Be", "Be", "Be", "Be", "Be", "Be", "Au", "Au", "Au", "Au", "Be", "Be", "Be", "Be", "Be", "Be", "Be", "Be", "Be", "Be", "Be", "Be", "Be", "Be", "Be", "Be", "Be", "Be", "Be", "Be", "Au", "Au", "Au", "Au", "Be", "Be", "Be", "Be", "Be", "Be", "Be", "Be", "Be", "Be", "Be", "Be", "Be", "Be", "Be", "Be", "Be", "Be", "Be", "Be"], "cartesian_positions_angstrom": [[-7.03, 5.527, -16.513], [-5.053, 9.444, -16.468], [-1.146, 7.485, -16.384], [-3.11, 3.548, -16.391], [0.848, 4.08, -15.766], [-5.097, 7.0, -15.758], [-1.166, 5.034, -15.739], [2.776, 7.954, -15.719], [-3.117, 5.977, -15.715], [-3.094, 10.921, -15.696], [0.838, 8.958, -15.663], [-1.14, 9.954, -15.615], [-5.097, 4.616, -15.046], [-3.131, 8.557, -14.98], [-1.127, 2.483, -14.985], [0.899, 6.422, -14.89], [1.272, 2.559, -14.225], [0.288, 0.678, -14.175], [-4.532, 10.39, -14.12], [-1.596, 6.431, -14.108], [-0.542, 8.42, -14.074], [-3.528, 2.572, -14.048], [-5.572, 8.447, -14.013], [-2.604, 4.51, -13.979], [-0.212, 4.464, -13.703], [-4.191, 6.418, -13.692], [-2.063, 10.781, -13.473], [1.828, 8.344, -13.469], [-0.357, 2.218, -12.752], [-2.237, 8.028, -12.566], [-4.027, 3.824, -12.153], [3.89, 7.777, -11.968], [0.082, 7.913, -11.773], [-4.681, 7.872, -11.652], [0.775, 3.983, -11.558], [-4.024, 5.765, -10.557], [-3.875, 2.048, -10.441], [-3.992, 9.844, -10.397], [0.052, 1.903, -10.394], [0.089, 5.944, -10.366], [-1.999, 5.867, -9.167], [-1.953, 9.816, -9.089], [-1.941, 1.999, -9.036], [-5.851, 5.784, -8.994], [1.965, 5.95, -8.898], [-1.983, 7.825, -7.722], [-1.946, 3.962, -7.668], [-5.871, 7.814, -7.635], [-5.891, 3.86, -7.592], [1.965, 7.917, -7.57], [-0.039, 7.847, -6.259], [-3.903, 3.917, -6.248], [-3.909, 7.834, -6.26], [0.002, 0.005, -6.208], [0.002, 3.926, -6.252], [-3.921, 1.96, -4.852], [-3.921, 5.881, -4.852], [-3.921, 9.802, -4.852], [0.0, 1.96, -4.852], [0.0, 5.881, -4.852], [1.96, 5.881, -3.465], [-1.96, 1.96, -3.465], [-1.96, 5.881, -3.465], [-1.96, 9.802, -3.465], [-5.881, 5.881, -3.465], [1.96, 7.841, -2.079], [-1.96, 3.921, -2.079], [-1.96, 7.841, -2.079], [-5.881, 3.921, -2.079], [1.96, 3.921, -2.079], [-3.921, 7.841, -0.693], [0.0, 0.0, -0.693], [0.0, 3.921, -0.693], [0.0, 7.841, -0.693], [-3.921, 3.921, -0.693], [-3.921, 9.802, 0.693], [0.0, 1.96, 0.693], [0.0, 5.881, 0.693], [-3.921, 1.96, 0.693], [-3.921, 5.881, 0.693], [-1.96, 5.881, 2.079], [-1.96, 9.802, 2.079], [-5.881, 5.881, 2.079], [1.96, 5.881, 2.079], [-1.96, 1.96, 2.079], [-1.96, 7.841, 3.465], [-5.881, 3.921, 3.465], [1.96, 3.921, 3.465], [1.96, 7.841, 3.465], [-1.96, 3.921, 3.465], [0.0, 3.921, 4.852], [0.0, 7.841, 4.852], [-3.921, 3.921, 4.852], [-3.921, 7.841, 4.852], [0.0, 0.0, 4.852], [-0.015, 5.88, 6.255], [-3.898, 1.956, 6.238], [-3.911, 5.877, 6.244], [-3.942, 9.801, 6.232], [0.01, 1.964, 6.249], [-1.965, 9.791, 7.577], [-5.864, 5.897, 7.637], [1.945, 5.881, 7.645], [-1.942, 1.968, 7.656], [-1.971, 5.845, 7.669], [-5.811, 3.896, 8.959], [-2.034, 7.853, 8.981], [1.992, 7.844, 9.03], [1.93, 3.929, 9.06], [-1.938, 3.891, 9.119], [-0.059, 7.844, 10.31], [-7.725, 3.906, 10.36], [-3.963, 7.888, 10.449], [-3.939, 3.907, 10.47], [0.027, 3.877, 10.554], [-0.035, 5.951, 11.773], [-4.003, 5.915, 11.806], [-0.068, 9.731, 11.817], [-3.873, 9.87, 11.839], [0.128, 1.828, 11.902], [1.942, 6.606, 12.984], [-1.977, 1.146, 12.977], [-2.029, 5.875, 13.139], [-1.962, 9.666, 13.334], [-5.78, 5.742, 13.503], [-2.183, 3.547, 13.934], [-4.969, 3.748, 14.819], [-2.376, 7.603, 14.85], [-0.527, 1.589, 15.042], [1.36, 5.59, 15.063], [1.369, 8.055, 15.357], [1.373, 3.208, 15.354], [-4.534, 6.191, 15.418], [-2.542, 5.244, 15.436], [-0.574, 9.116, 15.486], [-0.572, 4.163, 15.483], [3.289, 7.012, 15.536], [-2.628, 9.949, 15.556], [-4.434, 8.594, 16.259], [-0.562, 6.63, 16.331], [-2.65, 2.625, 16.341], [-6.604, 4.578, 16.399], [-4.082, 4.648, 16.974], [-3.072, 6.627, 17.013], [-5.031, 2.685, 17.054], [-0.093, 2.653, 17.078], [-2.052, 8.556, 17.087], [-1.117, 0.676, 17.105], [0.842, 4.612, 17.103], [1.799, 6.626, 17.121], [-5.512, 6.593, 17.758], [-1.607, 4.632, 17.758], [0.367, 8.565, 17.85], [-3.564, 10.508, 17.865], [-3.558, 3.186, 18.55], [-1.6, 7.085, 18.581], [0.354, 1.203, 18.605], [2.316, 5.132, 18.599], [-5.517, 4.156, 18.573], [-3.558, 8.068, 18.572], [-1.599, 2.186, 18.58], [0.362, 6.107, 18.604], [2.31, 7.552, 19.295], [0.383, 3.648, 19.256], [-1.595, 9.529, 19.304], [-3.557, 5.615, 19.268], [-4.047, 9.529, 20.114], [-6.002, 5.616, 20.086], [-0.136, 7.579, 20.118], [-2.095, 3.667, 20.082], [-6.983, 3.656, 20.115], [-5.031, 7.563, 20.08], [-3.077, 1.706, 20.109], [-1.122, 5.615, 20.098], [-2.582, 7.576, 20.846], [-4.537, 3.653, 20.853], [1.34, 5.615, 20.85], [-0.627, 1.695, 20.855], [-2.574, 10.032, 21.614], [-4.542, 6.098, 21.585], [1.337, 8.079, 21.617], [-0.635, 4.143, 21.602], [3.305, 7.09, 21.608], [1.334, 3.16, 21.582], [-0.609, 9.052, 21.624], [-2.579, 5.115, 21.6], [-0.612, 6.583, 22.442], [-2.575, 2.663, 22.412], [-4.544, 8.571, 22.389], [-6.492, 4.629, 22.397], [0.849, 4.64, 23.092], [-1.119, 0.711, 23.132], [-3.066, 6.596, 23.09], [-5.015, 2.67, 23.154], [1.825, 6.596, 23.104], [-0.139, 2.673, 23.127], [-2.086, 8.552, 23.127], [-4.039, 4.629, 23.126]]}, "structure_relaxed_in_r2scan": {"lattice_angstrom": [[3.921, 7.841, 0.0], [-7.841, 3.921, 0.0], [1.47, 1.052, 40.367]], "species": ["Au", "Au", "Au", "Au", "Be", "Be", "Be", "Be", "Be", "Be", "Be", "Be", "Be", "Be", "Be", "Be", "Be", "Be", "Be", "Be", "Be", "Be", "Be", "Be", "Au", "Au", "Au", "Au", "Be", "Au", "Si", "Si", "Si", "Si", "Si", "Ge", "Ge", "Ge", "Ge", "Ge", "Si", "Si", "Si", "Si", "Si", "Ge", "Ge", "Ge", "Ge", "Ge", "Si", "Si", "Si", "Si", "Si", "Ge", "Ge", "Ge", "Ge", "Ge", "Si", "Si", "Si", "Si", "Si", "Ge", "Ge", "Ge", "Ge", "Ge", "Si", "Si", "Si", "Si", "Si", "Ge", "Ge", "Ge", "Ge", "Ge", "Si", "Si", "Si", "Si", "Si", "Ge", "Ge", "Ge", "Ge", "Ge", "Si", "Si", "Si", "Si", "Si", "Ge", "Ge", "Ge", "Ge", "Ge", "Si", "Si", "Si", "Si", "Si", "Ge", "Ge", "Ge", "Ge", "Ge", "Si", "Si", "Si", "Si", "Si", "Ge", "Ge", "Ge", "Ge", "Ge", "Si", "Si", "Si", "Si", "Si", "Au", "Au", "Au", "Au", "Au", "Be", "Be", "Be", "Be", "Be", "Be", "Be", "Be", "Be", "Be", "Be", "Be", "Be", "Be", "Be", "Be", "Be", "Be", "Be", "Be", "Au", "Au", "Au", "Au", "Be", "Be", "Be", "Be", "Be", "Be", "Be", "Be", "Be", "Be", "Be", "Be", "Be", "Be", "Be", "Be", "Be", "Be", "Be", "Be", "Au", "Au", "Au", "Au", "Be", "Be", "Be", "Be", "Be", "Be", "Be", "Be", "Be", "Be", "Be", "Be", "Be", "Be", "Be", "Be", "Be", "Be", "Be", "Be"], "cartesian_positions_angstrom": [[-7.011, 5.548, -16.561], [-5.049, 9.471, -16.515], [-1.138, 7.495, -16.361], [-3.083, 3.564, -16.427], [0.856, 4.092, -15.772], [-5.072, 6.991, -15.771], [-1.125, 5.029, -15.702], [2.777, 7.982, -15.703], [-3.114, 5.963, -15.691], [-3.054, 10.976, -15.693], [0.856, 8.98, -15.647], [-1.141, 9.976, -15.6], [-5.1, 4.666, -15.085], [-3.179, 8.661, -14.971], [-1.124, 2.548, -15.013], [0.9, 6.444, -14.912], [1.312, 2.578, -14.223], [0.279, 0.718, -14.187], [-4.485, 10.439, -14.167], [-1.58, 6.431, -14.044], [-0.502, 8.433, -14.066], [-3.563, 2.606, -14.042], [-5.531, 8.487, -14.112], [-2.544, 4.51, -13.879], [-0.155, 4.461, -13.7], [-4.161, 6.485, -13.702], [-2.04, 10.845, -13.474], [1.841, 8.368, -13.463], [-0.408, 2.261, -12.781], [-2.244, 8.091, -12.562], [-4.028, 3.838, -12.086], [3.906, 7.764, -11.96], [0.071, 7.919, -11.773], [-4.706, 7.742, -11.585], [0.732, 3.957, -11.504], [-4.042, 5.729, -10.451], [-3.876, 2.044, -10.429], [-3.996, 9.797, -10.425], [0.072, 1.868, -10.378], [0.072, 5.946, -10.358], [-1.993, 5.852, -9.123], [-1.961, 9.812, -9.08], [-1.939, 1.965, -9.032], [-5.869, 5.753, -8.924], [1.968, 5.931, -8.91], [-1.981, 7.825, -7.708], [-1.946, 3.934, -7.66], [-5.879, 7.81, -7.631], [-5.91, 3.833, -7.562], [1.972, 7.89, -7.574], [-0.029, 7.844, -6.258], [-3.908, 3.91, -6.245], [-3.912, 7.837, -6.255], [-0.009, -0.002, -6.195], [0.001, 3.922, -6.245], [-3.921, 1.96, -4.852], [-3.921, 5.881, -4.852], [-3.921, 9.802, -4.852], [0.0, 1.96, -4.852], [0.0, 5.881, -4.852], [1.96, 5.881, -3.465], [-1.96, 1.96, -3.465], [-1.96, 5.881, -3.465], [-1.96, 9.802, -3.465], [-5.881, 5.881, -3.465], [1.96, 7.841, -2.079], [-1.96, 3.921, -2.079], [-1.96, 7.841, -2.079], [-5.881, 3.921, -2.079], [1.96, 3.921, -2.079], [-3.921, 7.841, -0.693], [0.0, 0.0, -0.693], [0.0, 3.921, -0.693], [0.0, 7.841, -0.693], [-3.921, 3.921, -0.693], [-3.921, 9.802, 0.693], [0.0, 1.96, 0.693], [0.0, 5.881, 0.693], [-3.921, 1.96, 0.693], [-3.921, 5.881, 0.693], [-1.96, 5.881, 2.079], [-1.96, 9.802, 2.079], [-5.881, 5.881, 2.079], [1.96, 5.881, 2.079], [-1.96, 1.96, 2.079], [-1.96, 7.841, 3.465], [-5.881, 3.921, 3.465], [1.96, 3.921, 3.465], [1.96, 7.841, 3.465], [-1.96, 3.921, 3.465], [0.0, 3.921, 4.852], [0.0, 7.841, 4.852], [-3.921, 3.921, 4.852], [-3.921, 7.841, 4.852], [0.0, 0.0, 4.852], [-0.004, 5.881, 6.25], [-3.885, 1.953, 6.226], [-3.9, 5.88, 6.241], [-3.929, 9.8, 6.225], [0.016, 1.964, 6.248], [-1.944, 9.779, 7.554], [-5.85, 5.891, 7.626], [1.961, 5.877, 7.631], [-1.938, 1.961, 7.649], [-1.956, 5.852, 7.662], [-5.782, 3.878, 8.918], [-1.998, 7.86, 8.974], [2.008, 7.834, 9.021], [1.962, 3.928, 9.037], [-1.93, 3.893, 9.098], [-0.03, 7.843, 10.307], [-7.685, 3.865, 10.294], [-3.925, 7.882, 10.423], [-3.931, 3.903, 10.441], [0.052, 3.882, 10.502], [-0.024, 5.94, 11.757], [-3.992, 5.915, 11.775], [-0.003, 9.734, 11.82], [-3.84, 9.856, 11.819], [0.183, 1.805, 11.792], [1.966, 6.574, 12.938], [-1.836, 1.137, 12.905], [-2.028, 5.872, 13.112], [-1.908, 9.683, 13.315], [-5.771, 5.722, 13.422], [-2.203, 3.539, 13.877], [-4.991, 3.76, 14.823], [-2.403, 7.597, 14.829], [-0.61, 1.607, 15.063], [1.375, 5.637, 15.06], [1.316, 8.068, 15.478], [1.366, 3.233, 15.255], [-4.567, 6.138, 15.402], [-2.59, 5.245, 15.398], [-0.63, 9.131, 15.533], [-0.566, 4.166, 15.395], [3.272, 7.05, 15.555], [-2.651, 9.943, 15.557], [-4.488, 8.599, 16.32], [-0.537, 6.662, 16.385], [-2.714, 2.578, 16.352], [-6.666, 4.553, 16.424], [-4.097, 4.631, 16.961], [-3.085, 6.636, 16.992], [-5.076, 2.707, 17.047], [-0.094, 2.648, 17.059], [-2.089, 8.55, 17.064], [-1.12, 0.69, 17.126], [0.852, 4.642, 17.061], [1.795, 6.617, 17.145], [-5.517, 6.62, 17.758], [-1.625, 4.621, 17.748], [0.333, 8.572, 17.93], [-3.585, 10.51, 17.924], [-3.577, 3.178, 18.543], [-1.602, 7.078, 18.565], [0.357, 1.204, 18.601], [2.312, 5.121, 18.6], [-5.548, 4.168, 18.563], [-3.58, 8.076, 18.555], [-1.622, 2.197, 18.572], [0.332, 6.106, 18.597], [2.309, 7.564, 19.335], [0.356, 3.643, 19.28], [-1.613, 9.552, 19.334], [-3.596, 5.624, 19.294], [-4.057, 9.525, 20.134], [-6.007, 5.621, 20.079], [-0.156, 7.564, 20.154], [-2.11, 3.673, 20.081], [-6.991, 3.674, 20.134], [-5.034, 7.562, 20.09], [-3.092, 1.717, 20.13], [-1.137, 5.612, 20.091], [-2.584, 7.579, 20.856], [-4.545, 3.648, 20.863], [1.318, 5.614, 20.867], [-0.645, 1.705, 20.863], [-2.577, 10.038, 21.635], [-4.544, 6.094, 21.579], [1.321, 8.078, 21.643], [-0.645, 4.136, 21.609], [3.284, 7.102, 21.608], [1.314, 3.156, 21.591], [-0.622, 9.049, 21.663], [-2.59, 5.115, 21.615], [-0.622, 6.616, 22.434], [-2.599, 2.677, 22.426], [-4.553, 8.57, 22.389], [-6.495, 4.633, 22.4], [0.83, 4.631, 23.122], [-1.142, 0.708, 23.165], [-3.08, 6.585, 23.113], [-5.04, 2.669, 23.194], [1.818, 6.608, 23.136], [-0.15, 2.685, 23.164], [-2.087, 8.558, 23.159], [-4.052, 4.642, 23.143]]}}, {"contact_face": "(100)", "contact_strains_percent": [1.7, 1.7], "area_angstrom2": 76.9, "formula": "Au22Be80Ge40Si43", "electron_barrier_eV": 0.78, "hole_barrier_eV": 0.25, "interface_energy_J_per_m2": 1.21, "k_mesh": [4, 4, 1], "largest_force_eV_per_angstrom": 0.061, "relaxation_settled": true, "thickest_mixed_layer_angstrom": 0.0, "contact_atoms": 102, "contact_atoms_over_3.6_angstrom_from_the_semiconductors": 70, "structure_from_the_learned_potential": {"lattice_angstrom": [[3.921, 7.841, 0.0], [-7.841, 3.921, 0.0], [1.429, -2.843, 36.681]], "species": ["Au", "Au", "Au", "Au", "Be", "Be", "Be", "Be", "Be", "Be", "Be", "Be", "Be", "Be", "Be", "Be", "Be", "Be", "Be", "Be", "Be", "Be", "Be", "Be", "Au", "Au", "Au", "Au", "Au", "Si", "Si", "Si", "Si", "Ge", "Ge", "Ge", "Ge", "Ge", "Si", "Si", "Si", "Si", "Si", "Ge", "Ge", "Ge", "Ge", "Ge", "Si", "Si", "Si", "Si", "Si", "Ge", "Ge", "Ge", "Ge", "Ge", "Si", "Si", "Si", "Si", "Si", "Ge", "Ge", "Ge", "Ge", "Ge", "Si", "Si", "Si", "Si", "Si", "Ge", "Ge", "Ge", "Ge", "Ge", "Si", "Si", "Si", "Si", "Si", "Ge", "Ge", "Ge", "Ge", "Ge", "Si", "Si", "Si", "Si", "Si", "Ge", "Ge", "Ge", "Ge", "Ge", "Si", "Si", "Si", "Si", "Si", "Ge", "Ge", "Ge", "Ge", "Ge", "Si", "Si", "Si", "Si", "Au", "Au", "Au", "Au", "Au", "Be", "Be", "Be", "Be", "Be", "Be", "Be", "Be", "Be", "Be", "Be", "Be", "Be", "Be", "Be", "Be", "Be", "Be", "Be", "Be", "Au", "Au", "Au", "Au", "Be", "Be", "Be", "Be", "Be", "Be", "Be", "Be", "Be", "Be", "Be", "Be", "Be", "Be", "Be", "Be", "Be", "Be", "Be", "Be", "Au", "Au", "Au", "Au", "Be", "Be", "Be", "Be", "Be", "Be", "Be", "Be", "Be", "Be", "Be", "Be", "Be", "Be", "Be", "Be", "Be", "Be", "Be", "Be"], "cartesian_positions_angstrom": [[1.796, 6.622, -15.997], [-4.077, 4.617, -15.979], [-0.158, 2.667, -15.976], [-2.149, 8.511, -15.963], [-1.623, 4.596, -15.29], [-4.62, 8.589, -15.278], [-5.563, 6.572, -15.274], [0.297, 8.548, -15.262], [-2.621, 2.669, -15.259], [-0.633, 6.586, -15.248], [-6.526, 4.613, -15.218], [-3.59, 10.521, -15.194], [-5.043, 2.568, -14.61], [0.868, 4.724, -14.566], [-1.148, 0.734, -14.45], [-3.152, 6.564, -14.462], [-3.185, 8.987, -13.716], [-5.002, 5.164, -13.689], [-3.052, 4.178, -13.69], [2.736, 6.127, -13.663], [0.813, 2.134, -13.642], [-1.143, 3.109, -13.641], [-1.267, 7.977, -13.628], [0.812, 7.165, -13.526], [-1.073, 5.509, -13.205], [-5.22, 7.615, -13.151], [-3.179, 1.751, -13.156], [-6.574, 3.482, -13.04], [2.67, 7.79, -12.001], [0.379, 3.729, -11.948], [-4.343, 3.915, -11.872], [-2.992, 7.843, -11.747], [-0.497, 7.816, -11.479], [-3.812, 9.872, -10.568], [-0.061, 1.816, -10.517], [-3.845, 5.847, -10.47], [0.011, 5.725, -10.386], [-3.983, 2.06, -10.285], [-5.895, 5.89, -9.121], [2.054, 5.858, -9.122], [-1.942, 2.008, -9.032], [-1.953, 5.778, -8.98], [-2.028, 9.902, -8.949], [1.962, 7.832, -7.7], [-5.872, 7.836, -7.686], [-1.966, 7.836, -7.666], [-5.879, 4.008, -7.6], [-1.96, 3.889, -7.546], [0.006, 7.838, -6.274], [-3.935, 3.925, -6.21], [-3.923, 7.831, -6.262], [-0.022, 0.014, -6.252], [0.034, 3.92, -6.236], [-3.921, 1.96, -4.852], [-3.921, 5.881, -4.852], [-3.921, 9.802, -4.852], [0.0, 1.96, -4.852], [0.0, 5.881, -4.852], [1.96, 5.881, -3.465], [-1.96, 1.96, -3.465], [-1.96, 5.881, -3.465], [-1.96, 9.802, -3.465], [-5.881, 5.881, -3.465], [1.96, 7.841, -2.079], [-1.96, 3.921, -2.079], [-1.96, 7.841, -2.079], [-5.881, 3.921, -2.079], [1.96, 3.921, -2.079], [-3.921, 7.841, -0.693], [0.0, 0.0, -0.693], [0.0, 3.921, -0.693], [0.0, 7.841, -0.693], [-3.921, 3.921, -0.693], [-3.921, 9.802, 0.693], [0.0, 1.96, 0.693], [0.0, 5.881, 0.693], [-3.921, 1.96, 0.693], [-3.921, 5.881, 0.693], [-1.96, 5.881, 2.079], [-1.96, 9.802, 2.079], [-5.881, 5.881, 2.079], [1.96, 5.881, 2.079], [-1.96, 1.96, 2.079], [-1.96, 7.841, 3.465], [-5.881, 3.921, 3.465], [1.96, 3.921, 3.465], [1.96, 7.841, 3.465], [-1.96, 3.921, 3.465], [0.0, 3.921, 4.852], [0.0, 7.841, 4.852], [-3.921, 3.921, 4.852], [-3.921, 7.841, 4.852], [0.0, 0.0, 4.852], [0.008, 5.874, 6.261], [-3.905, 1.961, 6.286], [-4.003, 5.886, 6.218], [-3.884, 9.798, 6.188], [0.009, 1.959, 6.277], [-2.051, 5.811, 7.555], [2.056, 5.884, 7.598], [-1.987, 9.814, 7.644], [-5.894, 5.864, 7.726], [-1.934, 2.043, 7.713], [-2.052, 7.772, 8.894], [2.115, 7.85, 8.997], [-5.846, 7.908, 9.083], [-5.737, 3.858, 9.122], [-2.032, 4.018, 9.16], [0.025, 7.339, 10.091], [-0.009, 4.834, 10.349], [-3.911, 7.415, 10.483], [0.194, 0.375, 10.559], [-3.866, 2.677, 10.606], [-3.485, 5.189, 11.661], [-1.746, 8.59, 11.769], [0.234, 2.62, 11.764], [2.333, 6.768, 11.82], [0.679, 8.652, 12.134], [-0.131, 6.57, 12.24], [-6.05, 4.73, 12.257], [-3.107, 10.618, 12.255], [-2.202, 2.732, 12.279], [-1.145, 4.653, 12.327], [-5.161, 6.758, 12.307], [-4.177, 8.707, 12.306], [1.288, 4.677, 13.058], [-4.651, 2.766, 13.046], [-0.802, 0.865, 13.172], [-2.559, 6.717, 13.214], [-2.677, 4.248, 13.809], [-4.613, 5.236, 13.837], [1.257, 7.21, 13.861], [-0.703, 8.136, 13.876], [-2.668, 9.142, 13.874], [-0.744, 3.223, 13.891], [-6.57, 6.195, 13.889], [-4.593, 10.137, 13.906], [-0.664, 5.69, 14.577], [-6.582, 3.758, 14.588], [-4.612, 7.683, 14.596], [-2.695, 1.793, 14.61], [2.719, 7.674, 15.384], [-1.19, 9.623, 15.38], [0.763, 3.746, 15.389], [-3.144, 5.7, 15.371], [1.753, 5.72, 15.391], [-2.162, 7.668, 15.39], [-0.21, 1.791, 15.393], [-4.132, 3.752, 15.349], [-5.597, 5.714, 16.072], [-1.669, 3.74, 16.093], [-3.637, 9.634, 16.109], [0.284, 7.671, 16.072], [-5.594, 8.161, 16.896], [-1.677, 6.188, 16.894], [-7.564, 4.234, 16.898], [-3.644, 2.282, 16.893], [-3.641, 7.176, 16.893], [0.28, 5.217, 16.897], [-5.606, 3.263, 16.888], [-1.689, 1.295, 16.902], [-1.68, 8.648, 17.657], [2.241, 6.688, 17.654], [-3.638, 4.726, 17.633], [0.282, 2.768, 17.653], [-4.124, 8.643, 18.406], [-0.22, 6.68, 18.401], [-6.096, 4.726, 18.397], [-2.176, 2.76, 18.4], [-5.108, 6.692, 18.393], [-1.188, 4.726, 18.4], [-3.144, 10.612, 18.408], [0.762, 8.652, 18.405], [-4.609, 2.77, 19.198], [-0.689, 0.81, 19.178], [-2.661, 6.678, 19.182], [1.273, 4.727, 19.206], [-4.622, 5.212, 19.902], [-0.696, 3.25, 19.908], [-2.659, 9.137, 19.948], [1.254, 7.168, 19.908], [-2.665, 4.241, 19.907], [-6.576, 6.203, 19.912], [-0.71, 8.146, 19.924], [-4.626, 10.114, 19.919]]}, "structure_relaxed_in_r2scan": {"lattice_angstrom": [[3.921, 7.841, 0.0], [-7.841, 3.921, 0.0], [1.419, -2.826, 36.676]], "species": ["Au", "Au", "Au", "Au", "Be", "Be", "Be", "Be", "Be", "Be", "Be", "Be", "Be", "Be", "Be", "Be", "Be", "Be", "Be", "Be", "Be", "Be", "Be", "Be", "Au", "Au", "Au", "Au", "Au", "Si", "Si", "Si", "Si", "Ge", "Ge", "Ge", "Ge", "Ge", "Si", "Si", "Si", "Si", "Si", "Ge", "Ge", "Ge", "Ge", "Ge", "Si", "Si", "Si", "Si", "Si", "Ge", "Ge", "Ge", "Ge", "Ge", "Si", "Si", "Si", "Si", "Si", "Ge", "Ge", "Ge", "Ge", "Ge", "Si", "Si", "Si", "Si", "Si", "Ge", "Ge", "Ge", "Ge", "Ge", "Si", "Si", "Si", "Si", "Si", "Ge", "Ge", "Ge", "Ge", "Ge", "Si", "Si", "Si", "Si", "Si", "Ge", "Ge", "Ge", "Ge", "Ge", "Si", "Si", "Si", "Si", "Si", "Ge", "Ge", "Ge", "Ge", "Ge", "Si", "Si", "Si", "Si", "Au", "Au", "Au", "Au", "Au", "Be", "Be", "Be", "Be", "Be", "Be", "Be", "Be", "Be", "Be", "Be", "Be", "Be", "Be", "Be", "Be", "Be", "Be", "Be", "Be", "Au", "Au", "Au", "Au", "Be", "Be", "Be", "Be", "Be", "Be", "Be", "Be", "Be", "Be", "Be", "Be", "Be", "Be", "Be", "Be", "Be", "Be", "Be", "Be", "Au", "Au", "Au", "Au", "Be", "Be", "Be", "Be", "Be", "Be", "Be", "Be", "Be", "Be", "Be", "Be", "Be", "Be", "Be", "Be", "Be", "Be", "Be", "Be"], "cartesian_positions_angstrom": [[1.826, 6.601, -16.024], [-4.079, 4.616, -16.025], [-0.161, 2.65, -15.984], [-2.145, 8.513, -15.988], [-1.614, 4.597, -15.271], [-4.614, 8.565, -15.236], [-5.555, 6.578, -15.25], [0.307, 8.549, -15.247], [-2.613, 2.67, -15.252], [-0.612, 6.582, -15.216], [-6.522, 4.606, -15.213], [-3.57, 10.518, -15.163], [-5.023, 2.585, -14.616], [0.879, 4.71, -14.574], [-1.129, 0.696, -14.442], [-3.181, 6.554, -14.417], [-3.169, 8.962, -13.703], [-4.982, 5.17, -13.682], [-3.042, 4.188, -13.687], [2.771, 6.123, -13.618], [0.818, 2.111, -13.62], [-1.139, 3.117, -13.629], [-1.236, 7.976, -13.566], [0.824, 7.184, -13.496], [-1.031, 5.509, -13.201], [-5.228, 7.598, -13.141], [-3.167, 1.768, -13.16], [-6.549, 3.492, -13.057], [2.707, 7.832, -11.999], [0.392, 3.738, -11.923], [-4.346, 3.844, -11.87], [-2.936, 7.829, -11.753], [-0.406, 7.82, -11.438], [-3.822, 9.881, -10.599], [-0.123, 1.847, -10.472], [-3.84, 5.809, -10.504], [0.031, 5.71, -10.363], [-4.016, 2.052, -10.224], [-5.907, 5.876, -9.133], [2.071, 5.846, -9.089], [-1.965, 2.026, -8.974], [-1.961, 5.778, -8.991], [-2.069, 9.91, -8.927], [1.957, 7.829, -7.68], [-5.876, 7.818, -7.683], [-1.98, 7.834, -7.676], [-5.886, 4.011, -7.59], [-1.974, 3.91, -7.529], [-0.006, 7.837, -6.271], [-3.941, 3.927, -6.202], [-3.927, 7.824, -6.26], [-0.021, 0.016, -6.243], [0.028, 3.921, -6.235], [-3.921, 1.96, -4.852], [-3.921, 5.881, -4.852], [-3.921, 9.802, -4.852], [0.0, 1.96, -4.852], [0.0, 5.881, -4.852], [1.96, 5.881, -3.465], [-1.96, 1.96, -3.465], [-1.96, 5.881, -3.465], [-1.96, 9.802, -3.465], [-5.881, 5.881, -3.465], [1.96, 7.841, -2.079], [-1.96, 3.921, -2.079], [-1.96, 7.841, -2.079], [-5.881, 3.921, -2.079], [1.96, 3.921, -2.079], [-3.921, 7.841, -0.693], [0.0, 0.0, -0.693], [0.0, 3.921, -0.693], [0.0, 7.841, -0.693], [-3.921, 3.921, -0.693], [-3.921, 9.802, 0.693], [0.0, 1.96, 0.693], [0.0, 5.881, 0.693], [-3.921, 1.96, 0.693], [-3.921, 5.881, 0.693], [-1.96, 5.881, 2.079], [-1.96, 9.802, 2.079], [-5.881, 5.881, 2.079], [1.96, 5.881, 2.079], [-1.96, 1.96, 2.079], [-1.96, 7.841, 3.465], [-5.881, 3.921, 3.465], [1.96, 3.921, 3.465], [1.96, 7.841, 3.465], [-1.96, 3.921, 3.465], [0.0, 3.921, 4.852], [0.0, 7.841, 4.852], [-3.921, 3.921, 4.852], [-3.921, 7.841, 4.852], [0.0, 0.0, 4.852], [0.007, 5.869, 6.271], [-3.902, 1.961, 6.275], [-4.003, 5.884, 6.214], [-3.901, 9.794, 6.172], [0.023, 1.963, 6.278], [-2.057, 5.776, 7.544], [2.057, 5.88, 7.604], [-2.003, 9.797, 7.595], [-5.878, 5.852, 7.739], [-1.921, 2.065, 7.692], [-2.04, 7.747, 8.848], [2.134, 7.871, 8.974], [-5.812, 7.918, 9.11], [-5.761, 3.801, 9.087], [-2.033, 4.014, 9.203], [0.036, 7.424, 10.062], [0.018, 4.894, 10.367], [-3.846, 7.412, 10.479], [0.188, 0.384, 10.54], [-3.907, 2.708, 10.617], [-3.494, 5.213, 11.666], [-1.772, 8.591, 11.772], [0.245, 2.61, 11.756], [2.325, 6.804, 11.812], [0.657, 8.657, 12.116], [-0.141, 6.599, 12.189], [-6.037, 4.733, 12.234], [-3.125, 10.617, 12.246], [-2.196, 2.756, 12.237], [-1.126, 4.664, 12.312], [-5.172, 6.775, 12.293], [-4.194, 8.716, 12.297], [1.288, 4.652, 13.035], [-4.602, 2.773, 13.069], [-0.795, 0.873, 13.181], [-2.576, 6.72, 13.233], [-2.682, 4.264, 13.77], [-4.605, 5.234, 13.823], [1.256, 7.214, 13.835], [-0.711, 8.146, 13.856], [-2.671, 9.143, 13.862], [-0.726, 3.221, 13.851], [-6.578, 6.199, 13.868], [-4.601, 10.14, 13.887], [-0.669, 5.684, 14.603], [-6.572, 3.758, 14.593], [-4.62, 7.68, 14.64], [-2.687, 1.808, 14.631], [2.718, 7.68, 15.369], [-1.188, 9.636, 15.359], [0.769, 3.76, 15.36], [-3.133, 5.71, 15.346], [1.748, 5.711, 15.366], [-2.164, 7.657, 15.367], [-0.226, 1.784, 15.362], [-4.141, 3.744, 15.32], [-5.593, 5.708, 16.071], [-1.681, 3.755, 16.117], [-3.645, 9.637, 16.122], [0.268, 7.667, 16.111], [-5.604, 8.162, 16.896], [-1.679, 6.191, 16.891], [-7.563, 4.251, 16.889], [-3.642, 2.29, 16.88], [-3.642, 7.174, 16.881], [0.278, 5.221, 16.889], [-5.601, 3.263, 16.884], [-1.685, 1.304, 16.895], [-1.684, 8.655, 17.64], [2.234, 6.689, 17.649], [-3.641, 4.724, 17.627], [0.282, 2.778, 17.662], [-4.12, 8.648, 18.409], [-0.226, 6.692, 18.395], [-6.084, 4.735, 18.398], [-2.169, 2.772, 18.399], [-5.106, 6.691, 18.395], [-1.195, 4.734, 18.404], [-3.15, 10.613, 18.404], [0.764, 8.652, 18.404], [-4.629, 2.765, 19.223], [-0.698, 0.825, 19.178], [-2.652, 6.694, 19.179], [1.257, 4.737, 19.192], [-4.629, 5.239, 19.932], [-0.701, 3.266, 19.929], [-2.664, 9.15, 19.963], [1.242, 7.174, 19.917], [-2.653, 4.241, 19.935], [-6.572, 6.212, 19.928], [-0.704, 8.151, 19.935], [-4.622, 10.123, 19.929]]}}], "notes_on_the_results": {"notes": ["the search could add or remove atoms at the chemical potentials given, as if from a reservoir, and the interface energy includes what that gained; had the two crystals been their only source, with pure elements left over, the same cells would give 1.39 J/m², or less if those elements reacted in turn"]}, "run_times": ["structure search with the learned potential PET-MAD, 2 runs (185 to 198 atoms): 629 to 994 s each on 16 vCPUs (AMD EPYC, Intel Xeon).", "r²SCAN relaxation in our DFT code, 2 runs (185 to 198 atoms): 173 to 215 s each on 16 vCPUs (Intel Xeon).", "r²SCAN single point in our DFT code (198 atoms): 1,766 s on 16 vCPUs (Intel Xeon).", "r²SCAN single point in our DFT code (185 atoms): 419 s on 16 vCPUs (Intel Xeon)."]}